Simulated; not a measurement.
{"formula": "Sc6RuCu5", "space_group": "Cmmm", "property": "optical response and colour of a metal", "method": {"name": "r²SCAN", "program": "dft", "known_error": "In our tests on 21 metals, its reflectance near 633 nm missed the measured one by 4 percentage points in the median, but by 19 to 28 in copper, TiN and AuAl₂, and in an earlier test by 38 in VN."}, "notes": ["The spectrum is that of independent particles, without local fields or spin–orbit coupling. The free electrons' damping isn't calculated, but taken as 0.1 eV. The transitions between bands are smeared by 0.1 eV, and their lifetimes, which would smooth peaks and dips, are left out.", "A reflectance is a flat surface's at normal incidence, and the colour is that of its mirror reflection in daylight. They and ε are means over polarisations. The film is free-standing and has that mean ε, and the sunlight is AM1.5G. The sphere is far smaller than the wavelength, and a value for a range is a mean over photon energy.", "r²SCAN puts the filled d bands of Cu too high, so any transitions from them begin too low, in a true metal by some tenths of an eV.", "The lowest plasmon is taken as the first energy at which ε₁ rises through zero with an ε₂ under 2, or under 5 if that zero is sharp. The strongest peak of energy loss can lie far higher. Over 8 eV ε₁ often grazes zero, so the plasmon can be many eV wide, and another zero could have counted. Its energy hasn't been tested against measurement."], "structure": {"cell": {"a": 4.582, "b": 13.765, "c": 6.413}, "sites": [["Sc", "4k", 0, 0, 0.246], ["Sc", "8n", 0, 0.335, 0.2471], ["Ru", "2b", 0.5, 0, 0], ["Cu", "2c", 0.5, 0, 0.5], ["Cu", "4i", 0, 0.1631, 0], ["Cu", "4j", 0, 0.1658, 0.5]], "relaxed_in": "r²SCAN", "starting_structure": "a calculated one from the Alexandria database"}, "values": {"unscreened_plasma_energy_of_free_electrons_eV": 4.56, "least_unscreened_plasma_energy_over_polarisations_eV": 4.24, "polarisation_of_plasmon_and_onset": "along c", "lowest_plasmon_eV": 12.93, "interband_onset_eV": null, "reflectance_percent": {"450 nm": 40, "550 nm": 42, "633 nm": 42, "650 nm": 42}, "permittivity_at_633_nm": {"ε1": 0.59, "ε2": 11}, "interband_ε2": {"0.5 eV": 73, "0.75 eV": 28, "1 eV": 13, "1.25 eV": 8.3, "1.5 eV": 6.6, "2 eV": 11, "3 eV": 8.5, "5 eV": 8.4}, "colour_CIELAB": {"L*": 71, "a*": 0, "b*": 3, "C*": 3}, "sunlight_absorbed_by_an_opaque_piece_percent": 41, "daylight_through_a_10_nm_film_percent": 39, "width_of_hyperbolic_range_eV": 0.0, "absorption_of_a_small_sphere_in_water_um2_per_um3": {"400 to 700 nm": 22, "700 to 1350 nm": 10}, "mean_interband_ε2_from_800_to_2500_nm": 21}, "ground_state": {"method": "r²SCAN", "program": "dft", "energy_above_hull_meV_per_atom": 5, "magnetic_order": "none"}, "notes_on_the_results": {"notes": ["The free electrons' plasma energy is 4.56 eV (4.5 along a, 4.2 along b and 4.9 along c). The plasmon is given for light polarised along c, where the crystal conducts best. That polarisation's ε₁ first rises through zero at 1.93 eV, but with an ε₂ of 8.2 that is too damped to count as a plasmon. The lowest zero that is sharp, or has little loss, is the plasmon at 12.93 eV.", "Up to 8 eV, the mean ε₂ of the transitions between bands has local peaks of 11 at 2.1 eV and 11 at 3.9 eV. For light polarised along c, the ε₂ of the transitions between bands is already over 1 at 0.3 eV, the lowest energy that is looked at, so no onset is given. A clear window, in which it stays under 1 just above the plasmon, is looked for only where the plasmon lies under 5 eV.", "At 633 nm, depending on the polarisation, it reflects 44% along a, 43% along b and 39% along c, a contrast of 5 points.", "Between 0.5 and 5 eV, a small sphere of it in water absorbs with its most prominent peak at 1.65 eV, where its cross-section for each volume is 22 μm² per μm³ and ε is −5.1 + 6.0i for the polarisation that absorbs most. By 5 eV that cross-section has risen further, to 53. The sphere's plasmon needs ε₁ near −3.5 and a small ε₂.", "From 4.83 eV to 5.03 eV, ε₁ is negative for one polarisation and positive for another, and that is the widest of several such stretches. But to count as hyperbolic it has to be larger in size than ε₂ in both, and no such range is 0.05 eV wide. Within that stretch it comes nearest at 4.92 eV, where ε is −0.28 + 8.5i along a, 0.28 + 8.2i along b and −0.22 + 7.9i along c."]}, "run_times": {"this_property": ["r²SCAN single point with independent-particle optics (12 atoms, 320 k-points, 80-point k-mesh for the optics, 187 bands, k·p interpolation between the k-points): 2.3 min on 4 vCPUs (AMD EPYC)."]}}